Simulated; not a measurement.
{"formula": "V3Si", "space_group": "Pm-3n", "property": "the elastic constants, and the bulk, shear and Young's moduli", "method": {"name": "small strains, starting from the crystal as relaxed in r²SCAN", "program": "VASP 6.6.1", "run_in": "r²SCAN", "as_run": ["VASP strained the relaxed crystal, in r²SCAN."], "in_general": "The cell is strained slightly along each independent direction, its atoms are relaxed, and the elastic constants are read from the stresses, in the ground state's own method and magnetic order. The moduli are Hill's means for a dense polycrystal at 0 K. They say how a perfect crystal gives at first, and nothing of when it yields or breaks. Our DFT code, VASP or ABINIT gives the forces and stresses, and our own scripts fit the constants to them. Outside our DFT code they also relax the atoms, and they correct VASP's stress for its cutoff."}, "notes": ["VASP strained the relaxed crystal, in r²SCAN."], "caution": "Some of these results are doubtful; see the notes after them.", "structure": {"cell": {"a": 4.678}, "sites": [["V", "6c", 0.25, 0, 0.5], ["Si", "2a", 0, 0, 0]], "relaxed_in": "r²SCAN", "starting_structure": "a measured one from the Crystallography Open Database"}, "values": {"bulk_modulus_in_GPa": null, "shear_modulus_in_GPa": null, "Young's_modulus_in_GPa": null}, "notes_on_the_results": {"notes": ["Stiffness: no reliable result. A strained cell lies 0.7 meV per atom lower than it would if its stress were linear in the strain, so the stresses give no reliable elastic constants. That can happen where a strain lets an open shell's orbitals or spins settle into another state, or where the crystal is near an instability.", "A linear fit to the stresses all the same gives, in GPa, C₁₁ = 337, C₁₂ = 141, C₄₄ = 79.2 (atoms relaxed under strains of about 2%). Hill's mean of those gives a bulk modulus of 206 GPa and a shear modulus of 86.3 GPa. These numbers may be far off, and don't count as results."]}, "run_times": {"this_calculation": ["The learned potential PET-OMat, finite-difference Hessian to precondition DFT's relaxation, 3 runs (8 atoms): 1 to 8 s each on 4 vCPUs (Intel Xeon), summing to 17 s.", "VASP, r²SCAN relaxation in a fixed cell for the elastic constants, 2 runs (8 atoms, 15×15×15 k-mesh, spin-polarised): 45 min (3 steps) and 51 min (4 steps) on 32 vCPUs (Intel Xeon).", "VASP, r²SCAN relaxation in a fixed cell for the elastic constants (8 atoms, 15×15×15 k-mesh, spin-polarised, 1 step): 4.8 min on 16 vCPUs (Intel Xeon).", "Together these used 52 vCPU-hours."]}}